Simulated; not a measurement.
{"formula": "Sc3Zr2TiN6", "space_group": "C2/m", "property": "plasma frequency and Fermi velocity", "method": {"name": "r²SCAN", "program": "The DFT code and BoltzTraP2 26.3.1", "known_error": "In our tests on 28 metals, its plasma frequencies missed the measured ones by 13% in the median and were mostly too high, most of all in the magnets Fe and FeSn, at 1.7 and 2.6 times the measured."}, "notes": ["BoltzTraP2 interpolated the bands from 10112 irreducible k-points. The sums over the Fermi surface are at 300 K, without spin–orbit coupling. The plasma frequency is Drude's, unscreened. All electrons are taken to have one mean free path λ, which isn't calculated. Correlations that make electrons heavier are left out."], "structure": {"cell": {"a": 13.845, "b": 3.169, "c": 6.349, "beta": 103.55}, "sites": [["Sc", "2a", 0, 0, 0], ["Sc", "4i", 0.3359, 0, 0.6653], ["Zr", "4i", 0.3362, 0, 0.1725], ["Ti", "2c", 0, 0, 0.5], ["N", "4i", 0.1632, 0, 0.5801], ["N", "4i", 0.1661, 0, 0.0825], ["N", "4i", 0.4995, 0, 0.7417]], "relaxed_in": "r²SCAN", "starting_structure": "a calculated one from the Alexandria database"}, "values": {"plasma_frequency_eV": 5.16, "rms_fermi_velocity_1e5_m_per_s": 6.34, "resistivity_times_mean_free_path_1e-16_ohm_m2": 12.3, "lowest_plasma_frequency_eV": 4.75, "highest_plasma_frequency_eV": 5.37, "resistivity_times_mean_free_path_along_best_axis_1e-16_ohm_m2": 11.1, "resistivity_times_mean_free_path_along_worst_axis_1e-16_ohm_m2": 14.2}, "ground_state": {"method": "r²SCAN", "program": "dft", "energy_above_hull_meV_per_atom": 28, "magnetic_order": "none"}, "notes_on_the_results": {"notes": ["The plasma frequency is 5.37 eV at 2° from the normal to the bc plane, 5.34 along b and 4.75 at 2° from c, with a root mean square of 5.16. On their own k-mesh, these sums have 0.29 states per eV and atom at the Fermi level.", "The resistivity times λ is 11.1 × 10⁻¹⁶ Ω m² at 5° from the normal to the bc plane, 12.1 along b and 14.2 at 5° from c, with a harmonic mean of 12.3."]}, "run_times": {"this_property": ["r²SCAN single point with band energies, 15 runs (12 atoms, 405 k-points): from 10 s (bands at 168 k-points) to 30 s (bands at 1,777 k-points) on 16 vCPUs (AMD EPYC), summing to 5.3 min.", "BoltzTraP2, band interpolation and Boltzmann transport, 3 runs (12 atoms, 5 bands): from 7 s (168 irreducible k-points) to 12 s (1,171 irreducible k-points) on 4 vCPUs, summing to 28 s.", "BoltzTraP2, band interpolation and Boltzmann transport, 2 runs (12 atoms, 5 bands): 35 s (3,554 irreducible k-points) and 4.2 min (10,112 irreducible k-points) on 32 vCPUs (Intel Xeon).", "Together these used 4.0 vCPU-hours."]}}